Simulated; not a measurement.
{"series": "Zn at charge 0 in amorphous films", "what_changes": "the film", "about": "These values are gathered from the members' own records, and the series may have further members that aren't given here. A pair of members is compared in the methods that have both. The methods disagree on it if two put it in opposite orders, each by more than any stated margin, and it's otherwise too close to tell if one is within that margin. Signs are counted likewise. A percentage is null where the mean size is within the margin. Agreement between methods doesn't show that they're right.", "quantities": [{"quantity": "the barrier to moving 10 Å from the lowest site, in eV", "methods_and_checks": ["Plane-wave PAW DFT, at Γ, as means over one to four periodic amorphous cells. The cells were quenched by a learned potential, or built by bond switching with an assumed chemistry and annealed by one, and then relaxed by DFT. r²SCAN found the structures. The other methods are single points at its lowest sites and its one or two highest tops, and may themselves prefer others. DD-PBE0 is PBE0 with 1/ε∞ of exact exchange. The guest is one added atom, and a charge is the whole cell's. The barriers missed their check, as singly charged ions' barriers in SiO₂ and As₂Se₃ were about a quarter too low, and most other films and charges are unchecked. Cells scatter by about 20%, and barriers over 2.8 eV are usually too high, as lower chains are missed."], "members": [{"member": "amorphous AlN", "note": "Some have doubts on their state or path.", "r²SCAN": 3.05, "r²SCAN+rVV10": 3.05, "PBEsol": 2.88, "HSE06": 2.94, "DD-PBE0": 2.94}, {"member": "amorphous As₂Se₃", "note": "Some have doubts on their state or path.", "r²SCAN": 1.31, "r²SCAN+rVV10": 1.32, "PBEsol": 1.03, "HSE06": 1.23}, {"member": "amorphous GeSe", "r²SCAN": 1.28, "r²SCAN+rVV10": 1.28, "PBEsol": 1.23, "DD-PBE0": 1.3}, {"member": "amorphous GeSe₂", "note": "Some have doubts on their state or path.", "r²SCAN": 1.48, "r²SCAN+rVV10": 1.46, "PBEsol": 1.26, "HSE06": 1.6, "DD-PBE0": 1.53}, {"member": "amorphous GeS₂", "note": "Some have doubts on their state or path.", "r²SCAN+rVV10": 1.81}, {"member": "amorphous Ge₂As₃Se₅", "note": "Some have doubts on their state or path.", "r²SCAN": 1.55, "HSE06": 1.59, "DD-PBE0": 1.54}, {"member": "amorphous SiBCN with 8% H", "note": "Some have doubts on their state or path.", "r²SCAN+rVV10": 3.27, "PBEsol": 3.05, "HSE06": 3.33, "DD-PBE0": 3.36}, {"member": "amorphous SiOCN with 11% H", "note": "Some have doubts on their state or path.", "r²SCAN+rVV10": 2.69, "PBEsol": 2.56, "HSE06": 2.77, "DD-PBE0": 2.88}, {"member": "amorphous SiO₂", "r²SCAN": 1.07, "r²SCAN+rVV10": 1.03, "PBEsol": 0.88, "DD-PBE0": 1.23}, {"member": "amorphous SiO₂ of low density", "note": "r²SCAN's cells give 0.34 and 0.26.", "r²SCAN+rVV10": 0.27, "PBEsol": 0.25, "HSE06": 0.39, "DD-PBE0": 0.37}, {"member": "amorphous SiO₂ of ordinary density, built by bond switching", "r²SCAN": 1.03, "r²SCAN+rVV10": 1.0, "PBEsol": 0.81}, {"member": "amorphous SiO₂ with one OH group to six Si", "note": "Some have doubts on their state or path.", "r²SCAN": 2.36, "r²SCAN+rVV10": 2.33, "PBEsol": 1.95, "HSE06": 2.39}, {"member": "amorphous SiOₓ with x = 1.5", "r²SCAN": 1.28, "r²SCAN+rVV10": 1.26, "PBEsol": 1.1, "HSE06": 1.39, "DD-PBE0": 1.42}, {"r²SCAN": 1.14, "PBEsol": 0.95, "HSE06": 1.28, "DD-PBE0": 1.26}, {"member": "amorphous Si₂N₂O", "note": "Some have doubts on their state or path.", "r²SCAN": 2.95, "r²SCAN+rVV10": 2.95, "HSE06": 3.02, "DD-PBE0": 3.06}, {"member": "amorphous Si₃N₄", "note": "Some have doubts on their state or path.", "r²SCAN+rVV10": 3.58, "HSE06": 3.54, "DD-PBE0": 3.55}, {"member": "amorphous Si₄O₅N₂", "r²SCAN+rVV10": 2.1, "PBEsol": 1.82, "HSE06": 2.25, "DD-PBE0": 2.41}, {"member": "amorphous silicon oxycarbide with 9% C and no H", "note": "Some have doubts on their state or path.", "r²SCAN": 1.61, "r²SCAN+rVV10": 1.59, "PBEsol": 1.35, "HSE06": 1.7, "DD-PBE0": 1.82}, {"member": "amorphous sp²-bonded BN", "note": "Some have doubts on their state or path.", "r²SCAN": 3.15, "r²SCAN+rVV10": 3.13, "PBEsol": 2.99, "DD-PBE0": 3.36}, {"member": "borophosphosilicate glass with three B and two P to 14 Si", "r²SCAN": 2.07, "r²SCAN+rVV10": 2.08, "PBEsol": 1.9, "DD-PBE0": 2.37}, {"member": "borosilicate glass with four B to 15 Si", "r²SCAN": 1.0, "r²SCAN+rVV10": 0.96, "PBEsol": 0.81}, {"member": "densified amorphous SiO₂", "r²SCAN+rVV10": 1.7, "HSE06": 1.78, "DD-PBE0": 1.9}, {"member": "fluorosilicate glass (SiOF) with 7% F", "r²SCAN": 1.07, "r²SCAN+rVV10": 1.05, "PBEsol": 0.86}, {"member": "hydrogenated amorphous carbon (a-C:H) with 36% H", "note": "Some have doubts on their state or path.", "PBEsol": 1.66, "HSE06": 1.97, "DD-PBE0": 2.02}, {"member": "hydrogenated amorphous silicon carbide (SiC:H) with 42% H", "r²SCAN+rVV10": 2.24, "HSE06": 2.25, "DD-PBE0": 2.25}, {"member": "hydrogenated amorphous silicon carbonitride (SiCN:H) with 21% H", "note": "Some have doubts on their state or path.", "r²SCAN": 3.16, "r²SCAN+rVV10": 3.14, "HSE06": 3.25, "DD-PBE0": 3.24}, {"member": "hydrogenated amorphous silicon carbonitride (SiCN:H) with 39% H", "r²SCAN": 2.14, "r²SCAN+rVV10": 2.12, "PBEsol": 1.87, "HSE06": 2.21, "DD-PBE0": 2.29}, {"member": "hydrogenated amorphous silicon nitride (SiN:H) with 20% H", "note": "Some have doubts on their state or path.", "r²SCAN+rVV10": 2.33, "PBEsol": 2.06, "DD-PBE0": 2.44}, {"member": "hydrogenated amorphous silicon, with 10% H", "note": "Some have doubts on their state or path.", "r²SCAN+rVV10": 1.9, "PBEsol": 1.66, "HSE06": 2.02}, {"member": "organosilicate glass (SiCOH) with CH₂ as a quarter of its bridges", "r²SCAN+rVV10": 2.75, "PBEsol": 2.57, "HSE06": 2.92, "DD-PBE0": 3.14}, {"member": "organosilicate glass (SiCOH) with one methyl group to each Si", "note": "r²SCAN's cells give 0.36, 3.00 and 0.54. Some have doubts on their state or path.", "r²SCAN": 1.3, "r²SCAN+rVV10": 1.28, "HSE06": 1.41, "DD-PBE0": 1.46}, {"member": "organosilicate glass (SiCOH) with one methyl group to three Si", "note": "r²SCAN's cells give 0.66, 0.32 and 0.85.", "r²SCAN": 0.61, "r²SCAN+rVV10": 0.57, "PBEsol": 0.52, "HSE06": 0.73, "DD-PBE0": 0.74}, {"member": "organosilicate glass (SiCOH) with two methyl groups to three Si", "note": "Some have doubts on their state or path.", "r²SCAN": 0.99, "r²SCAN+rVV10": 0.97, "PBEsol": 0.83, "HSE06": 1.04, "DD-PBE0": 1.06}, {"member": "phosphosilicate glass with one P to eight Si", "r²SCAN": 1.78, "PBEsol": 1.57, "HSE06": 1.95, "DD-PBE0": 2.18}, {"member": "porous organosilicate glass (SiCOH) with two methyl groups to three Si", "note": "r²SCAN's cells give 0.12, 0.08 and 0.02.", "r²SCAN+rVV10": 0.1, "PBEsol": 0.04, "HSE06": 0.04, "DD-PBE0": 0.04}, {"member": "silicon-rich hydrogenated amorphous silicon nitride (SiN:H) with 13% H", "note": "Some have doubts on their state or path.", "PBEsol": 1.81, "HSE06": 2.17, "DD-PBE0": 2.2}]}]}